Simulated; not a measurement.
{"formula": "CoRu", "space_group": "Pmma", "property": "dilute substitutional solute", "of": {"solute": "Sn"}, "method": {"name": "r²SCAN supercell, relaxed in a fixed cell and corrected for its strain", "program": "dft", "known_error": "In pure non-magnetic metals, plain r²SCAN missed 22 measured heats of solution by 0.13 eV on average and up to 0.5, 32 changes of volume by 0.6 Å³ and up to 3.8, with transition metals' the worst, and 18 bindings with a vacancy by 0.07 eV and up to 0.2, and all three heats at saturation were 0.3 to 0.7 eV too high; no compound was checked; no magnet was checked in this functional."}, "notes": ["One atom of Sn took the place of one of Ru or Co in an antiferromagnetic supercell of 64 atoms that repeats every 9.8 Å, and the atoms were relaxed in the fixed cell. Each of two unlike sites was calculated.", "No site between the atoms was calculated. Each relaxation kept its starting symmetry, so a lower form with less would have been missed. Zero-point motion and the entropy of vibrations are left out.", "The remaining notes are on the crystal's structure and ground state.", "r²SCAN puts the magnetic metals Cr, Fe and Co too low in energy beside many of their compounds, so one that has been made can seem unstable, most of all where that element is among its competing phases.", "r²SCAN can give a metal moments that are too large, or that the real one lacks, and can choose the wrong order."], "values": {"replaces": "Ru", "heat_of_solution_from_its_element_eV": 0.35, "chemical_potential_of_the_replaced_atom_for_that_heat_from_its_element_eV": 0.0, "heat_of_solution_at_saturation_eV": 0.6, "change_of_volume_Å3_per_solute_atom": 6.1}, "structure": {"cell": {"a": 4.134, "b": 2.654, "c": 4.422}, "sites": [["Co", "2e", 0.25, 0, 0.1644], ["Ru", "2f", 0.25, 0.5, 0.6747]], "relaxed_in": "r²SCAN", "starting_structure": "an ordered model of a disordered alloy, made by putting other elements into a structure from the Materials Project or the Crystallography Open Database and relaxing it with the learned potential PET-OMat"}, "ground_state": {"method": "r²SCAN", "program": "dft", "energy_above_hull_meV_per_atom": 183, "magnetic_order": "antiferromagnetic"}, "notes_on_the_results": {"notes": ["Its heat of solution on Ru is 0.35 eV, counted from grey Sn (space group Fd-3m). That is for the growth of the host that favours the solute most, with a chemical potential, counted from the element at 0 K, of 0.00 eV for Ru, in equilibrium with elemental Co. It would be 0.67 eV on Co, in the growth that favours each. At saturation the heat on Ru is 0.60 eV, with chemical potentials, counted from the elements at 0 K, of −0.25 eV for Sn and 0.00 eV for Ru, in equilibrium with elemental Co and solid Ru₂Sn₃ from the Materials Project. The higher that is, the less dissolves. The host lies 183 meV per atom above its competing phases, which set the chemical potentials. Its own atoms' are on average that much higher, and one element's may be several times that, which would shift the heats. r²SCAN puts grey tin about 0.1 eV too low beside the metal, which raises a heat that is counted from it.", "Relaxing moves the nearest atoms: 8 Co by 0.07 Å outwards on average; 4 Ru by 0.07 Å outwards on average. By the cell's stress and the host's bulk modulus, each atom of Sn would swell the crystal by 6.1 Å³, or 50% of a mean atom's volume. For the fixed cell's strain, 0.02 eV has been taken off its energy there. The Sn itself has next to no moment. The cell has a net moment of 0.82 μB."]}, "run_times": {"this_property": ["Choice of a supercell: 3 s on 16 vCPUs (AMD EPYC).", "r²SCAN single point, 3 runs (8 atoms, 1,728 k-points, spin-polarised): 17 to 21 s each on 16 vCPUs (AMD EPYC), summing to 58 s.", "r²SCAN single point, 2 runs (64 atoms, 6×6×6 k-mesh, spin-polarised): 5.6 to 6.8 min each on 32 vCPUs (AMD EPYC).", "r²SCAN relaxation in a fixed cell, 4 runs (64 atoms, 3×3×3 k-mesh, spin-polarised): from 2.5 min to 3.3 min (both of those: 5 steps) on 16 vCPUs (AMD EPYC), summing to 12 min.", "Together these used 10 vCPU-hours.", "Its runs, timed or not, include those on the perfect crystal, but not any shared ones behind its elements' energies and its competing phases."]}}